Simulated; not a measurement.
{"formula": "SrY2In2", "space_group": "P4/mbm", "property": "electric field gradients and quadrupole couplings", "method": {"name": "r²SCAN", "program": "dft", "known_error": "In our tests on 74 crystals, none a known magnet or with a U, 83 quadrupole couplings lay typically 10% from the measured ones, but small ones can be far off, and in four salts with nearly degenerate d orbitals Fe's Mössbauer splittings were mostly 1.6 to 3 times too large."}, "notes": ["The gradients are for atoms at rest. Vzz is the tensor's principal value of largest size. A coupling is the size of eQVzz/h, for the isotope's tabulated quadrupole moment Q (Stone, IAEA, INDC(NDS)-0833, 2021).", "Spin–orbit coupling is left out, which can move the gradients at and beside In. In our tests it moved some heavy elements' by next to nothing, and Bi's in Bi₂Se₃ by over half.", "The gradients are those of the magnetic state, whose order, uneven filling of the orbitals or slight distortion can give a site a gradient or an asymmetry that the structure's symmetry forbids. Where it makes a site's atoms differ, the largest is given. An NQR line leaves out the hyperfine field of that order, which would split it.", "The remaining notes are on the crystal's structure and ground state.", "r²SCAN can give a metal moments that are too large, or that the real one lacks, and can choose the wrong order."], "caution": "Some of these results are doubtful; see the notes after them.", "values": {"sites": {"Sr": {"Vzz_1e21_V_per_m2": 6.67, "asymmetry": 0.0, "isotope": "87Sr", "quadrupole_coupling_size_MHz": 49.2, "highest_NQR_line_MHz": 8.2}, "Y": {"Vzz_1e21_V_per_m2": 5.98, "asymmetry": 0.58}, "In": {"Vzz_1e21_V_per_m2": -10.5, "asymmetry": 0.75, "Vzz_axis": "at right angles to c", "isotope": "115In", "quadrupole_coupling_size_MHz": 196, "highest_NQR_line_MHz": 31.2}}}, "structure": {"cell": {"a": 8.789, "c": 4.009}, "sites": [["Sr", "2a", 0, 0, 0], ["Y", "4h", 0.1728, 0.6728, 0.5], ["In", "4g", 0.3777, 0.8777, 0]], "relaxed_in": "r²SCAN", "starting_structure": "a calculated one from the Alexandria database"}, "ground_state": {"method": "r²SCAN", "program": "dft", "energy_above_hull_meV_per_atom": 110, "magnetic_order": "ferromagnetic", "kind_of_order_is_decided_in_this_method": false}, "notes_on_the_results": {"notes": ["By Löwdin's projections, In's p orbital along the axis of Vzz holds 1.00 electrons, and the two across it 0.78 each on average. These counts move charge from anions to cations, so they compare only between sites with like neighbours, and to about 0.03 electron. In our tests such counts followed large changes of a gradient, but not always those of about 10%.", "At Sr and Y, a coarser mesh of k-points may change the gradient by up to a quarter, or by 0.04 × 10²¹ V/m² where it is small.", "The remaining notes are on the crystal's structure and ground state.", "The magnetic order is undecided, since a rougher run with opposed spins, which are slight within the atomic spheres, ended near or below parallel spins and wasn't followed up."]}, "run_times": {"this_property": ["r²SCAN single point with electric field gradients, 2 runs (10 atoms, spin-polarised): 42 s (550 k-points) and 84 s (1,274 k-points) on 16 vCPUs (AMD EPYC).", "r²SCAN single point (10 atoms, 288 k-points, spin-polarised): 46 s on 16 vCPUs (AMD EPYC).", "Together these used 46 vCPU-minutes."]}}